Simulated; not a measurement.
{"series": "Core levels after adsorption of ClF3 on bare oxides", "what_changes": "the oxide", "about": "These values are gathered from the members' own records, and the series may have further members that aren't given here. A pair of members is compared in the methods that have both. The methods disagree on it if two put it in opposite orders, each by more than any stated margin, and it's otherwise too close to tell if one is within that margin. Signs are counted likewise. A percentage is null where the mean size is within the margin. Agreement between methods doesn't show that they're right.", "quantities": [{"quantity": "F 1s binding energy from the clean face's vacuum level, in eV", "methods_and_checks": ["Plane-wave PAW DFT in VASP 6.6.1, as the difference of total energies with and without a core hole, corrected on a surface for the hole's periodic images. Each functional takes the same structure, which r²SCAN+rVV10 in our DFT code relaxed, mostly from a learned potential's proposal. Each element's binding energies are tied to one measured line, so the functionals' agreement on their size shows little, and it's their changes between members that test them. The runs have a frozen core, and on our test molecules r²SCAN's 2p shifts of Al, Si, P and S were on average 6 to 7% larger than all-electron PySCF's, by up to 0.6 eV, and some metals' were off by as large a share or more. A small shift whose initial- and final-state parts nearly cancel can be off by a larger one. A member with unlike atoms of an element gives the sort that its note names. Unless the quantity names an element, that atom can be of another element from one member to the next, as the one that binds comes first. Outside metals each face has its own zero, its vacuum level, so a change of binding energy between faces includes that of their potentials, and spectra wouldn't show it as it stands. Members can differ in their site and coverage, and their own records have the known errors."], "members": [{"member": "bare MgO(100)", "note": "1s of F in ClF3, bonded to Cl, and to Mg of the surface; its own record has a doubt; its sort is unchecked against measurements. Its energy was slow to settle, probably as electrons drifted into a level that the hole pulls down, so every functional's value may include some or all of that transfer.", "r²SCAN": 689.03, "HSE06": 689.05, "PBEsol": 689.14}, {"member": "bare α-Al₂O₃(0001)", "note": "1s of F in ClF3, bonded to Cl, and to Al of the surface; its own record has a doubt; its sort is unchecked against measurements. Its energy was slow to settle, probably as electrons drifted into a level that the hole pulls down, so every functional's value may include some or all of that transfer. Its values, but for PBEsol's, are from a second start, which stops sooner, with less transfer of electrons, and where a transfer is real the first may be the better.", "HSE06": 691.45, "PBEsol": 691.23}, {"member": "bare anatase TiO₂(101)", "note": "1s of F in ClF3, bonded to Cl, and to Ti of the surface; its own record has a doubt; its sort is unchecked against measurements. Its energy was slow to settle, probably as electrons drifted into a level that the hole pulls down, so every functional's value may include some or all of that transfer.", "r²SCAN": 690.52, "HSE06": 690.55, "PBEsol": 690.48}, {"member": "bare monoclinic ZrO₂(-111)", "note": "1s of F in ClF3, bonded to Cl, and to Zr of the surface; its own record has a doubt; its sort is unchecked against measurements. Its energy was slow to settle, probably as electrons drifted into a level that the hole pulls down, so every functional's value may include some or all of that transfer.", "r²SCAN": 689.79, "HSE06": 689.81, "PBEsol": 689.83}, {"member": "bare monoclinic HfO₂(-111)", "note": "1s of F in ClF3, bonded to Cl, and to Hf of the surface; the mean of 1 at 689.95 and 1 at 690.32 in r²SCAN; its own record has a doubt; its sort is unchecked against measurements. At least one line's energy was slow to settle, probably as electrons drifted into a level that the hole pulls down, so every functional's value may include some or all of that transfer.", "r²SCAN": 690.13, "HSE06": 690.19, "PBEsol": 690.17}]}, {"quantity": "shift from free ClF3's F bonded to Cl, in eV", "methods_and_checks": ["Plane-wave PAW DFT in VASP 6.6.1, as the difference of total energies with and without a core hole, corrected on a surface for the hole's periodic images. Each functional takes the same structure, which r²SCAN+rVV10 in our DFT code relaxed, mostly from a learned potential's proposal. Each element's binding energies are tied to one measured line, so the functionals' agreement on their size shows little, and it's their changes between members that test them. The runs have a frozen core, and on our test molecules r²SCAN's 2p shifts of Al, Si, P and S were on average 6 to 7% larger than all-electron PySCF's, by up to 0.6 eV, and some metals' were off by as large a share or more. A small shift whose initial- and final-state parts nearly cancel can be off by a larger one. A member with unlike atoms of an element gives the sort that its note names. Unless the quantity names an element, that atom can be of another element from one member to the next, as the one that binds comes first. Outside metals each face has its own zero, its vacuum level, so a change of binding energy between faces includes that of their potentials, and spectra wouldn't show it as it stands. Members can differ in their site and coverage, and their own records have the known errors."], "members": [{"member": "bare MgO(100)", "note": "1s of F in ClF3, bonded to Cl, and to Mg of the surface; counted from free ClF3's F bonded to Cl (the mean of 2 such atoms, at 692.35 eV in r²SCAN); its own record has a doubt; its sort is unchecked against measurements. Its energy was slow to settle, probably as electrons drifted into a level that the hole pulls down, so every functional's value may include some or all of that transfer.", "r²SCAN": -3.33, "HSE06": -3.18, "PBEsol": -3.3}, {"member": "bare α-Al₂O₃(0001)", "note": "1s of F in ClF3, bonded to Cl, and to Al of the surface; counted from free ClF3's F bonded to Cl (the one at 692.36 eV in r²SCAN, 1.71 Å from its heavy neighbour); its own record has a doubt; its sort is unchecked against measurements. Its energy was slow to settle, probably as electrons drifted into a level that the hole pulls down, so every functional's value may include some or all of that transfer. Its values, but for PBEsol's, are from a second start, which stops sooner, with less transfer of electrons, and where a transfer is real the first may be the better.", "HSE06": -0.78, "PBEsol": -1.21}, {"member": "bare anatase TiO₂(101)", "note": "1s of F in ClF3, bonded to Cl, and to Ti of the surface; counted from free ClF3's F bonded to Cl (the mean of 2 such atoms, at 692.35 eV in r²SCAN); its own record has a doubt; its sort is unchecked against measurements. Its energy was slow to settle, probably as electrons drifted into a level that the hole pulls down, so every functional's value may include some or all of that transfer.", "r²SCAN": -1.83, "HSE06": -1.69, "PBEsol": -1.96}, {"member": "bare monoclinic ZrO₂(-111)", "note": "1s of F in ClF3, bonded to Cl, and to Zr of the surface; counted from free ClF3's F bonded to Cl (the mean of 2 such atoms, at 692.35 eV in r²SCAN); its own record has a doubt; its sort is unchecked against measurements. Its energy was slow to settle, probably as electrons drifted into a level that the hole pulls down, so every functional's value may include some or all of that transfer.", "r²SCAN": -2.57, "HSE06": -2.43, "PBEsol": -2.61}, {"member": "bare monoclinic HfO₂(-111)", "note": "1s of F in ClF3, bonded to Cl, and to Hf of the surface; the mean of 1 at -2.41 and 1 at -2.04 in r²SCAN; counted from free ClF3's F bonded to Cl (the one at 692.35 eV in r²SCAN, 1.71 Å from its heavy neighbour) and free ClF3's F bonded to Cl (the one at 692.36 eV in r²SCAN, 1.71 Å from its heavy neighbour); its own record has a doubt; its sort is unchecked against measurements. At least one line's energy was slow to settle, probably as electrons drifted into a level that the hole pulls down, so every functional's value may include some or all of that transfer.", "r²SCAN": -2.22, "HSE06": -2.05, "PBEsol": -2.27}]}, {"quantity": "shift from the substrate's own line, of a surface atom that the species has changed, in eV", "methods_and_checks": ["Plane-wave PAW DFT in VASP 6.6.1, as the difference of total energies with and without a core hole, corrected on a surface for the hole's periodic images. Each functional takes the same structure, which r²SCAN+rVV10 in our DFT code relaxed, mostly from a learned potential's proposal. Each element's binding energies are tied to one measured line, so the functionals' agreement on their size shows little, and it's their changes between members that test them. The runs have a frozen core, and on our test molecules r²SCAN's 2p shifts of Al, Si, P and S were on average 6 to 7% larger than all-electron PySCF's, by up to 0.6 eV, and some metals' were off by as large a share or more. A small shift whose initial- and final-state parts nearly cancel can be off by a larger one. A member with unlike atoms of an element gives the sort that its note names. Unless the quantity names an element, that atom can be of another element from one member to the next, as the one that binds comes first. Outside metals each face has its own zero, its vacuum level, so a change of binding energy between faces includes that of their potentials, and spectra wouldn't show it as it stands. Members can differ in their site and coverage, and their own records have the known errors."], "members": [{"member": "bare MgO(100)", "note": "2p3/2 of surface Mg bonded to 5 O, and to F of the species; its sort is unchecked against measurements", "r²SCAN": 0.68, "HSE06": 0.74, "PBEsol": 0.68}, {"member": "bare α-Al₂O₃(0001)", "note": "2p3/2 of surface Al bonded to 3 O, and to F of the species; its sort is unchecked against measurements", "r²SCAN": 0.01, "HSE06": 0.09, "PBEsol": 0.11}, {"member": "bare anatase TiO₂(101)", "note": "1s of surface O bonded to 3 Ti, and to Cl of the species; its sort is unchecked against measurements", "r²SCAN": 0.89, "HSE06": 0.89, "PBEsol": 0.9}, {"member": "bare monoclinic ZrO₂(-111)", "note": "3d5/2 of surface Zr bonded to 6 O, and to F of the species; its sort is unchecked against measurements", "r²SCAN": -0.04, "HSE06": -0.03, "PBEsol": -0.04}, {"member": "bare monoclinic HfO₂(-111)", "note": "4f7/2 of surface Hf bonded to 6 O, and to F of the species; the mean of 1 at -0.04 and 1 at 0.28 in r²SCAN; its sort is unchecked against measurements", "r²SCAN": 0.12, "HSE06": 0.15, "PBEsol": 0.11}], "agreement": {"margin": 0.1, "all methods": {"on_each_member's_sign": {"agree": 3, "disagree": 0, "too_close_to_tell": 2}, "on_each_pair's_order": {"agree": 8, "disagree": 0, "too_close_to_tell": 2}}, "HSE06 against r²SCAN": {"on_each_member's_sign": {"agree": 3, "disagree": 0, "too_close_to_tell": 2}, "on_each_pair's_order": {"agree": 8, "disagree": 0, "too_close_to_tell": 2}, "mean_difference": 0.036, "mean_absolute_difference_as_percent_of_the_mean_size": 10.3, "mean_absolute_difference_in_changes_between_members_as_percent_of_their_mean_size": 8.3}, "PBEsol against r²SCAN": {"on_each_member's_sign": {"agree": 3, "disagree": 0, "too_close_to_tell": 2}, "on_each_pair's_order": {"agree": 8, "disagree": 0, "too_close_to_tell": 2}, "mean_difference": 0.02, "mean_absolute_difference_as_percent_of_the_mean_size": 6.9, "mean_absolute_difference_in_changes_between_members_as_percent_of_their_mean_size": 9.1}}}, {"quantity": "Cl 2p3/2 binding energy from the clean face's vacuum level, in eV", "methods_and_checks": ["Plane-wave PAW DFT in VASP 6.6.1, as the difference of total energies with and without a core hole, corrected on a surface for the hole's periodic images. Each functional takes the same structure, which r²SCAN+rVV10 in our DFT code relaxed, mostly from a learned potential's proposal. Each element's binding energies are tied to one measured line, so the functionals' agreement on their size shows little, and it's their changes between members that test them. The runs have a frozen core, and on our test molecules r²SCAN's 2p shifts of Al, Si, P and S were on average 6 to 7% larger than all-electron PySCF's, by up to 0.6 eV, and some metals' were off by as large a share or more. A small shift whose initial- and final-state parts nearly cancel can be off by a larger one. A member with unlike atoms of an element gives the sort that its note names. Unless the quantity names an element, that atom can be of another element from one member to the next, as the one that binds comes first. Outside metals each face has its own zero, its vacuum level, so a change of binding energy between faces includes that of their potentials, and spectra wouldn't show it as it stands. Members can differ in their site and coverage, and their own records have the known errors."], "members": [{"member": "bare anatase TiO₂(101)", "note": "2p3/2 of Cl in ClF3, bonded to 3 F, and to O of the surface; its own record has a doubt; its sort is unchecked against measurements. Its energy was slow to settle, probably as electrons drifted into a level that the hole pulls down, so every functional's value may include some or all of that transfer.", "r²SCAN": 209.48, "HSE06": 210.25, "PBEsol": 209.24}, {"member": "bare monoclinic ZrO₂(-111)", "note": "2p3/2 of Cl in ClF3, bonded to 3 F, and to O of the surface; its own record has a doubt; its sort is unchecked against measurements. Its energy was slow to settle, probably as electrons drifted into a level that the hole pulls down, so every functional's value may include some or all of that transfer.", "r²SCAN": 208.24, "HSE06": 209.09, "PBEsol": 208.2}], "agreement": {"margin": 0.1, "all methods": {"on_each_member's_sign": {"agree": 2, "disagree": 0}, "on_each_pair's_order": {"agree": 1, "disagree": 0}}, "HSE06 against r²SCAN": {"on_each_member's_sign": {"agree": 2, "disagree": 0}, "on_each_pair's_order": {"agree": 1, "disagree": 0}, "mean_difference": 0.81, "mean_absolute_difference_as_percent_of_the_mean_size": 0.4, "mean_absolute_difference_in_changes_between_members_as_percent_of_their_mean_size": 6.5}, "PBEsol against r²SCAN": {"on_each_member's_sign": {"agree": 2, "disagree": 0}, "on_each_pair's_order": {"agree": 1, "disagree": 0}, "mean_difference": -0.14, "mean_absolute_difference_as_percent_of_the_mean_size": 0.1, "mean_absolute_difference_in_changes_between_members_as_percent_of_their_mean_size": 16.1}}}, {"quantity": "shift from free ClF3's Cl bonded to 3 F, in eV", "methods_and_checks": ["Plane-wave PAW DFT in VASP 6.6.1, as the difference of total energies with and without a core hole, corrected on a surface for the hole's periodic images. Each functional takes the same structure, which r²SCAN+rVV10 in our DFT code relaxed, mostly from a learned potential's proposal. Each element's binding energies are tied to one measured line, so the functionals' agreement on their size shows little, and it's their changes between members that test them. The runs have a frozen core, and on our test molecules r²SCAN's 2p shifts of Al, Si, P and S were on average 6 to 7% larger than all-electron PySCF's, by up to 0.6 eV, and some metals' were off by as large a share or more. A small shift whose initial- and final-state parts nearly cancel can be off by a larger one. A member with unlike atoms of an element gives the sort that its note names. Unless the quantity names an element, that atom can be of another element from one member to the next, as the one that binds comes first. Outside metals each face has its own zero, its vacuum level, so a change of binding energy between faces includes that of their potentials, and spectra wouldn't show it as it stands. Members can differ in their site and coverage, and their own records have the known errors."], "members": [{"member": "bare anatase TiO₂(101)", "note": "2p3/2 of Cl in ClF3, bonded to 3 F, and to O of the surface; counted from free ClF3's Cl bonded to 3 F; its own record has a doubt; its sort is unchecked against measurements. Its energy was slow to settle, probably as electrons drifted into a level that the hole pulls down, so every functional's value may include some or all of that transfer.", "r²SCAN": -3.31, "HSE06": -2.86, "PBEsol": -3.34}, {"member": "bare monoclinic ZrO₂(-111)", "note": "2p3/2 of Cl in ClF3, bonded to 3 F, and to O of the surface; counted from free ClF3's Cl bonded to 3 F; its own record has a doubt; its sort is unchecked against measurements. Its energy was slow to settle, probably as electrons drifted into a level that the hole pulls down, so every functional's value may include some or all of that transfer.", "r²SCAN": -4.55, "HSE06": -4.03, "PBEsol": -4.38}], "agreement": {"margin": 0.1, "all methods": {"on_each_member's_sign": {"agree": 2, "disagree": 0}, "on_each_pair's_order": {"agree": 1, "disagree": 0}}, "HSE06 against r²SCAN": {"on_each_member's_sign": {"agree": 2, "disagree": 0}, "on_each_pair's_order": {"agree": 1, "disagree": 0}, "mean_difference": 0.485, "mean_absolute_difference_as_percent_of_the_mean_size": 12.3, "mean_absolute_difference_in_changes_between_members_as_percent_of_their_mean_size": 5.6}, "PBEsol against r²SCAN": {"on_each_member's_sign": {"agree": 2, "disagree": 0}, "on_each_pair's_order": {"agree": 1, "disagree": 0}, "mean_difference": 0.07, "mean_absolute_difference_as_percent_of_the_mean_size": 2.5, "mean_absolute_difference_in_changes_between_members_as_percent_of_their_mean_size": 16.1}}}]}